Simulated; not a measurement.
{"formula": "K3Cd2PdF9", "space_group": "P-3m1", "property": "effective masses", "method": {"name": "r²SCAN without spin–orbit coupling or phonons, as the bare bands' conductivity masses, averaged over each edge's carriers at 300 K", "program": "The DFT code and BoltzTraP2 26.3.1", "known_error": "We have no test on magnets or on bands as narrow as its holes', whose masses depend strongly on the functional, and whose real carriers often hop as small polarons."}, "notes": ["A carrier's mass is the harmonic mean over directions.", "The distance to the next band is the least at one k-point, among the states within 0.1 eV of the edge.", "The masses are averaged over magnetic domains.", "The moments are held in their order, which a real crystal may have lost at 300 K. Another order, even of nearly the same energy, can halve or double a heavy mass.", "Values are capped at 50 mₑ. A heavier mass is only rough, and the interpolation's noise can make it far too light.", "The remaining notes are on the crystal's structure and ground state.", "r²SCAN can choose the wrong magnetic order, or give one to a crystal that really has none."], "caution": "Some of these results are doubtful; see the notes after them.", "values": {"electron_mass_mₑ": 2.6, "electron_masses_by_direction_mₑ": {"in the ab plane": 2.2, "along c": 3.8}, "electron_density_of_states_mass_mₑ": 3.0, "effective_density_of_conduction_states_at_300_K_per_cm3": 1.3e+20, "distance_to_the_next_conduction_band_of_its_spin_eV": 0.15, "hole_mass_mₑ": 3.1, "hole_masses_by_direction_mₑ": {"in the ab plane": 2.1, "along c": "over 50"}, "hole_density_of_states_mass_mₑ": 7.6, "effective_density_of_valence_states_at_300_K_per_cm3": 5.2e+20, "distance_to_the_next_valence_band_of_its_spin_eV": 0.13}, "structure": {"cell": {"a": 6.152, "c": 7.55}, "sites": [["K", "1a", 0, 0, 0], ["K", "2d", "1/3", "2/3", 0.3434], ["Cd", "2d", "1/3", "2/3", 0.8319], ["Pd", "1b", 0, 0, 0.5], ["F", "3e", 0.5, 0, 0], ["F", "6i", 0.1661, 0.8339, 0.6626]], "relaxed_in": "r²SCAN", "starting_structure": "a calculated one from the Alexandria database"}, "ground_state": {"method": "r²SCAN", "program": "dft", "energy_above_hull_meV_per_atom": 36, "magnetic_order": "antiferromagnetic"}, "notes_on_the_results": {"notes": ["Holes: 2.07 mₑ in the ab plane and over 140 along c, with a harmonic mean of 3.08. Their density-of-states mass, with all bands and valleys, is 7.58 mₑ. At the edge's own wavevector, the next band of its spin lies 0.28 eV lower. Among the states within 0.1 eV of the edge, that vertical distance falls to about 0.13 eV.", "The gap of these bands, 1.98 eV, is well under HSE06's, 3.67, so their edges may be other states than the real ones, or have other shapes.", "The magnetic cell is twice as large as the crystal's primitive cell. That folds the bands, so the next band can be the same one, brought from another wavevector.", "The remaining notes are on the crystal's structure and ground state.", "A non-collinear magnetic order, of which none was calculated, is likely to be lower.", "Without a U, the gap in r²SCAN of a compound with moments on an open d shell can be several times too narrow."]}, "run_times": {"this_property": ["r²SCAN single point with band energies, 6 runs (30 atoms, 72 k-points, spin-polarised): from 34 s (bands at 1 k-point) to 4.1 min (bands at 277 k-points) on 16 vCPUs (Intel Xeon), summing to 16 min.", "BoltzTraP2, band interpolation and Boltzmann transport (30 atoms, 8 bands, 529 irreducible k-points): 4 s on 4 vCPUs (AMD EPYC).", "Together these used 4.4 vCPU-hours."]}}